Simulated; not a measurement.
{"material": "bilayer NiBr₂", "family": "bilayers of layered halides, oxides and other crystals", "design": {"layer": "NiBr2"}, "joint": "bilayer NiBr₂", "method": "Two layers in vacuum, at 0 K, with their atoms and lattice relaxed in r²SCAN+rVV10 (PAW, 500 eV, and 700 eV for the lattice). They are also pressed up to 1.2 Å closer and relaxed again, and the lower minimum is kept. Stiffnesses are those between the layers' centres of mass, with each plane of atoms free to move as a whole, and that for shear is the mean of two directions. The parted layers keep the joint's lattice. Where a crystal has two unlike gaps that alternate, only one is calculated. Band gaps are found on a k-mesh, where any spin–orbit shift is r²SCAN's, and any shift to HSE06 is interpolated from a mesh that may be coarser. Energies and forces have no spin–orbit coupling or dipole correction. No other stacking, magnetic order or charge-density wave is sought.", "check_against_measurements": {"summary": "The gap was compared with those of 43 bulk crystals (Crystallography Open Database), 36 of them with halogens outermost. On the 40 that gave a value it was 0.02 Å too wide on average, and 0.11 Å off in a change between two of them, against 1.0 Å for predicting none. Only three had gaps under 2 Å, which came out about 0.16 Å too narrow, and without them the error is 0.09 Å against 0.46. All but one had at most 8 atoms in a layer's cell, as only half of the list does. The comparison leaves out hydroxides, which are unchecked, and five layers with pnictogens outermost that had been compared earlier, one of which was 1.1 Å wider than its bulk crystal. The stiffnesses were compared with 13 crystals' each, nearly all from a bulk crystal's elastic constants or vibrations, which needn't be a bilayer's. A change in the shear stiffness was off by a factor of 2.3, against 2.7 for predicting none, and one in the normal stiffness by a factor of 2.6, which is no better than predicting none. Without that same pnictogen the factors are 1.5 and 1.9. The work of separation is unchecked.", "properties": {"gap between the layers": {"bar": "met", "least_change_taken_as_resolved": "0.35 Å"}}, "failed": {"normal stiffness": "an error in a change of 0.96 in the logarithm, against a bar of 0.25 and 0.88 for predicting no change"}}, "start": "The layers began as they lie in a measured crystal, of space group 166 (the Crystallography Open Database's entry 9009131; Wyckoff, Crystal Structures, volume 1, 1963). Their gap began at 3.23 Å. Once relaxed, they were pressed 1.2 Å closer and relaxed again, which led to the same energy, within 0.002 J/m².", "spins": "The spins began parallel. In one layer as it began, they lower the cell's energy by 1.33 eV. The cell's moment is 4.00 μB.", "k_mesh": [17, 17], "values": {"normal_stiffness_GPa_per_nm": 47.0, "breathing_mode_per_cm": 28.9, "breathing_mode_share_of_rigid_motion": 1.0, "shear_stiffness_GPa_per_nm": 10.5, "shear_modes_per_cm": [13.7, 13.7], "gap_between_outermost_nuclei_angstrom": 3.297, "nearest_atoms": "Br–Br", "nearest_distance_angstrom": 3.91, "work_of_separation_J_per_m2": 0.22, "rigid_pull_angstrom_and_J_per_m2": [[-0.3585, 0.0472], [-0.1785, 0.0095], [0.0015, 0.0], [0.1815, 0.0066], [0.3615, 0.0217], [0.5415, 0.0405], [0.7215, 0.06], [0.9015, 0.0788], [1.0815, 0.0959]], "one_layer_as_it_lies_in_the_joint": {"method": "HSE06 without spin–orbit coupling", "band_gap_eV": 3.38}, "bilayer": {"method": "HSE06 without spin–orbit coupling", "band_gap_eV": 3.31}}, "structure_before_relaxing": {"lattice_angstrom": [[3.708, 0.0, 0.0], [-1.854, 3.2112, 0.0], [0.0, 0.0, 25.92]], "symbols": ["Ni", "Br", "Br", "Ni", "Br", "Br"], "positions_angstrom": [[0.0, 0.0, 9.91], [0.0, 2.141, 8.476], [1.854, 1.07, 11.344], [1.854, 1.07, 16.01], [0.0, 0.0, 14.576], [0.0, 2.141, 17.444]], "layer": [0, 0, 0, 1, 1, 1]}, "structure": {"lattice_angstrom": [[3.6413, 0.0, 0.0], [-1.8206, 3.1534, 0.0], [0.0, 0.0, 25.92]], "symbols": ["Ni", "Br", "Br", "Ni", "Br", "Br"], "positions_angstrom": [[0.0, 0.0, 9.892], [0.0, 2.102, 8.471], [1.821, 1.051, 11.311], [1.821, 1.051, 16.027], [0.0, 0.0, 14.608], [0.0, 2.102, 17.447]], "layer": [0, 0, 0, 1, 1, 1]}, "run_times": ["r²SCAN+rVV10 single points (3 atoms): 8 s on 4 vCPUs (Intel Xeon).", "r²SCAN+rVV10 single points (3 atoms): 13 s on 16 vCPUs (Intel Xeon).", "r²SCAN+rVV10 relaxation of the lattice in the DFT code, 2 runs (6 atoms): 81 to 151 s each on 16 vCPUs (Intel Xeon).", "r²SCAN+rVV10 relaxation, 3 runs (3 to 6 atoms): 10 to 18 s each on 16 vCPUs (AMD EPYC, Intel Xeon).", "r²SCAN+rVV10 single points, 13 runs (6 atoms): 16 to 238 s each on 16 vCPUs (AMD EPYC, Intel Xeon).", "r²SCAN+rVV10 band edges, 4 runs (3 to 6 atoms): 4 to 13 s each on 16 vCPUs (AMD EPYC, Intel Xeon).", "HSE06 band edges, 2 runs (3 to 6 atoms): 158 to 163 s each on 16 vCPUs (Intel Xeon)."]}